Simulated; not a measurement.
{"formula": "EuZrAs2", "space_group": "R-3m", "property": "Mössbauer parameters", "of": {"nucleus": "151Eu"}, "method": {"name": "r²SCAN", "program": "dft", "known_error": "In our tests its isomer shifts missed 26 measured ones by 1.3 mm/s on average, of a range of 14."}, "notes": ["The parameters are for atoms at rest. Velocities are for the γ ray of 21.54 keV. The coupling is eQVzz, for the ground level's tabulated quadrupole moment Q of +903 mb (Stone, IAEA, INDC(NDS)-0833, 2021).", "The isomer shift is against EuF₃, from the density at the nucleus by a straight line that is fitted to the measured shifts of 26 sites. It spreads the shifts of Eu(II) about half as widely again as they are measured. For Eu(III) it has held only in oxides and a fluoride. Beside Cl and Br, r²SCAN left that ion partly divalent, and its shift 4 mm/s too low. We haven't compared this nucleus's calculated couplings with measured ones.", "Spin–orbit coupling is left out, which can move the gradients at and beside Eu. In our tests it moved some heavy elements' by next to nothing, and Bi's in Bi₂Se₃ by over half.", "The gradients are those of the magnetic state, whose order, uneven filling of the orbitals or slight distortion can give a site a gradient or an asymmetry that the structure's symmetry forbids.", "In a metal, Eu that is really trivalent or of intermediate valence can come out too nearly divalent, with a shift that is several mm/s too low.", "The remaining notes are on the crystal's structure and ground state.", "r²SCAN can make the volume of a compound of divalent Eu 5% too small.", "r²SCAN can choose the wrong magnetic order in a metal."], "caution": "The crystal's structure or ground state is in some doubt; see the notes after the results.", "values": {"sites": {"Eu": {"isomer_shift_mm_per_s": -7.9, "quadrupole_coupling_mm_per_s": 0.65, "Vzz_1e21_V_per_m2": 0.52, "asymmetry": 0, "Vzz_axis": "along c"}}}, "structure": {"cell": {"a": 4.007, "c": 20.434}, "sites": [["Eu", "3a", 0, 0, 0], ["Zr", "3b", 0, 0, 0.5], ["As", "6c", 0, 0, 0.2412]], "relaxed_in": "r²SCAN", "starting_structure": "a calculated one from the Alexandria database"}, "ground_state": {"method": "r²SCAN", "program": "dft", "energy_above_hull_meV_per_atom": 0, "magnetic_order": "antiferromagnetic"}, "notes_on_the_results": {"notes": ["No hyperfine field is given, since in our tests at Eu and Gd its contact part was 3 to 8 times the whole measured field.", "The remaining notes are on the crystal's structure and ground state.", "r²SCAN puts europium's filled 4f states too high, which often closes a gap. In that functional the crystal's electrons nearly fill whole bands, so the real one may well be a semiconductor."]}, "run_times": {"this_property": ["r²SCAN single point with electric field gradients, 2 runs (8 atoms, spin-polarised): 15 s (1,024 k-points) and 20 s (2,000 k-points) on 16 vCPUs (AMD EPYC)."]}}